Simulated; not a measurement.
{"formula": "Fe3Ga4", "space_group": "C2/m", "property": "lattice thermal conductivity", "of": {"temperature_K": 300}, "method": {"name": "the phonons' Boltzmann equation with three-phonon, four-phonon and isotope scattering but none by electrons or spins, and wave-like tunnelling between branches, on forces from r²SCAN", "program": "The DFT code, phono3py 4.13 and FourPhonon 1.3, with our own scripts for the force constants", "known_error": "In our test on six metals, against the lattice's part in published calculations that have the electrons' scattering, three came within 15% and three were about 2 to 4 times too high, and four carbides and nitrides that we checked for their high values were 4 to 9 times too high."}, "notes": ["The conductivity is a mean over directions, for the perfect lattice as it is at 0 K, whether or not that survives to this temperature.", "The force constants were fitted to the forces in 36 randomly displaced supercells, without the long-range forces of Born charges, which need a gap.", "The forces are those of the antiferromagnetic state that was calculated, at 0 K. Heat that the spins carry is left out, and so is their scattering of phonons. That scattering would lower the lattice's part, above all where the spins are disordered.", "In r²SCAN the crystal has no gap, or one of under 0.1 eV. Heat that electrons carry, which is most of a good metal's, is left out, and so is their scattering of phonons. In our test, InAs, InSb and black phosphorus, whose calculated gaps are under 0.1 eV, came within 13% of their measured conductivities. Cu, TiC and θ-TaN came within 15% of the lattice's part in published calculations that have that scattering, but W was 4 times as high. Al was about 2 to 3.5 times as high as published even without it. TiN, HfN, TaC and NbC, which were checked for their high values, were 4 to 9 times as high as published lattice parts.", "The strongest bonds set the cubic forces' share, which says little of a loosely held atom.", "The carriers' medians are weighted by the heat that each mode carries, and that of the free path needn't be the product of the other two. These medians follow whichever modes still carry the heat, so more scattering can raise them.", "Branches are counted from the lowest at each wavevector.", "The phonons' mesh has 350 wavevectors, and a listed mode's share of the heat is that of all its equivalent wavevectors together. The modes nearest Γ also stand for the longer waves that the mesh misses, so their shares, and those of the lowest frequencies, depend on the mesh.", "Tunnelling between branches is in the conductivity, and is left out of the shares of the heat and of the medians.", "The grains' walls are taken to scatter every phonon. The values by axis within one grain have the bulk crystal's tunnelling.", "An element's sites are numbered in the order in which the structure lists them.", "The heat capacity and the diffusivity too are the vibrations' alone.", "The supercells' electrons are smeared by 0.2 eV, which weakens any anomaly that comes from the Fermi surface.", "Wavevectors q are in the reciprocal axes of the conventional cell.", "The remaining notes are on the crystal's structure and ground state.", "r²SCAN can give a metal moments that are too large, or that the real one lacks, and can choose the wrong order."], "values": {"conductivity_W_per_m_K": 2.2, "conductivity_by_axis_W_per_m_K": {"a": 2.2, "b": 1.9, "c": 2.4}, "isotopically_pure_conductivity_W_per_m_K": 2.2, "conductivity_in_100_nm_grains_W_per_m_K": 1.7, "conductivity_by_axis_within_one_100_nm_grain_W_per_m_K": {"a": 1.8, "b": 1.6, "c": 1.9}, "frequency_below_which_heat_is_carried_in_100_nm_grains_cm-1": {"50%": 56, "90%": 182}, "percent_of_heat_by_the_lowest_three_branches_in_100_nm_grains": 54, "lattice_thermal_diffusivity_mm2_per_s": 0.78, "isochoric_heat_capacity_MJ_per_m3_K": 2.83, "heat_carriers": {"median_free_path_nm": 22, "median_speed_km_per_s": 2.5, "median_lifetime_ps": 7.6, "percent_of_heat_capacity_that_carries_half_the_heat": 0.38}, "frequency_below_which_heat_is_carried_cm-1": {"50%": 45, "90%": 163}, "percent_of_heat_by_frequency_cm-1": {"0 to 25": 10, "25 to 50": 43, "50 to 75": 17, "75 to 100": 6, "100 to 125": 6, "125 to 150": 5, "150 to 175": 4, "175 to 200": 2, "200 to 225": 2, "over 225": 4}, "percent_of_heat_by_branch": {"1": 21, "2": 23, "3": 19, "4": 4, "5": 2, "6": 1, "7 to 63": 28}, "modes_that_carry_the_most_heat": [{"branch": 3, "at": "q = (1/5, 0, 0)", "equivalent_wavevectors": 2, "frequency_cm-1": 35, "speed_km_per_s": 4.9, "lifetime_ps": 28, "percent_of_heat": 5.3}, {"branch": 3, "at": "q = (0, 0, 1/5)", "equivalent_wavevectors": 2, "frequency_cm-1": 43, "speed_km_per_s": 4.6, "lifetime_ps": 17, "percent_of_heat": 3.8}, {"branch": 3, "at": "q = (0, 1/7, 0)", "equivalent_wavevectors": 2, "frequency_cm-1": 31, "speed_km_per_s": 4.8, "lifetime_ps": 23, "percent_of_heat": 3.6}, {"branch": 2, "at": "q = (1/5, 0, 0)", "equivalent_wavevectors": 2, "frequency_cm-1": 22, "speed_km_per_s": 3.3, "lifetime_ps": 35, "percent_of_heat": 3.0}, {"branch": 3, "at": "q = (1/5, 0, −1/5)", "equivalent_wavevectors": 2, "frequency_cm-1": 50, "speed_km_per_s": 4.8, "lifetime_ps": 12, "percent_of_heat": 2.6}, {"branch": 1, "at": "q = (0, 0, 1/5)", "equivalent_wavevectors": 2, "frequency_cm-1": 29, "speed_km_per_s": 3.3, "lifetime_ps": 22, "percent_of_heat": 2.4}, {"branch": 2, "at": "q = (1/5, 1/7, 0)", "equivalent_wavevectors": 4, "frequency_cm-1": 30, "speed_km_per_s": 3.1, "lifetime_ps": 18, "percent_of_heat": 2.4}, {"branch": 1, "at": "q = (0, 1/7, 1/5)", "equivalent_wavevectors": 4, "frequency_cm-1": 29, "speed_km_per_s": 2.7, "lifetime_ps": 20, "percent_of_heat": 2.3}], "heat_capacity_weighted_anharmonic_linewidth_percent_of_frequency": 2.1, "cubic_forces_at_classical_thermal_displacements_percent_of_harmonic": 17, "four_phonon_percent_of_heat_carrying_phonons_scattering": 7, "tunnelling_percent_of_conductivity": 21}, "structure": {"cell": {"a": 10.076, "b": 7.623, "c": 7.807, "beta": 106.39}, "sites": [["Fe", "2a", 0, 0, 0], ["Fe", "4i", 0.2213, 0, 0.6398], ["Fe", "4i", 0.4914, 0, 0.3056], ["Fe", "8j", 0.136, 0.2018, 0.8474], ["Ga", "4i", 0.0406, 0, 0.3477], ["Ga", "4i", 0.2665, 0, 0.081], ["Ga", "8j", 0.1086, 0.2965, 0.1513], ["Ga", "8j", 0.1467, 0.3159, 0.5466]], "relaxed_in": "r²SCAN", "starting_structure": "a measured one from the Crystallography Open Database"}, "ground_state": {"method": "r²SCAN", "program": "dft", "energy_above_hull_meV_per_atom": 0, "magnetic_order": "antiferromagnetic"}, "notes_on_the_results": {"notes": ["The conductivity would be 7% higher without four-phonon scattering, and unchanged in the relaxation-time approximation.", "Our own correction for the longest sound waves, which phono3py's mesh samples poorly, gives 15% of the conductivity.", "Tunnelling isn't calculated again for the mean values without four-phonon scattering, with one isotope of each element and in grains, but is held at 0.46 W/(m K).", "By the fitted force constants, the lowest optical mode at Γ is 51 cm⁻¹, with 98% of its kinetic energy on Ga (87% on Ga4); and the lowest mode of the waves that double the cell, at q = (1/2, 1/2, 0), is 50 cm⁻¹, with 81% of its kinetic energy on Ga (36% on Ga4 and 19% on Ga2) and 19% on Fe.", "A separate calculation of its harmonic spectrum, by frozen waves, found no imaginary mode at its own wavevectors."]}, "run_times": {"this_property": ["Drawing of randomly displaced supercells: 3 s on 4 vCPUs (Intel Xeon).", "r²SCAN single point, 22 runs (spin-polarised): from 4.3 min (210 atoms, 8 k-points) to 43 min (210 atoms, 36 k-points) on 32 vCPUs, summing to 4.4 h.", "r²SCAN single point, 18 runs (spin-polarised): from 4.8 min (126 atoms, 16 k-points) to 8.6 min (168 atoms, 12 k-points) on 16 vCPUs (AMD EPYC), summing to 2.0 h.", "phono3py and FourPhonon, phonon Boltzmann transport with three-phonon scattering and randomly sampled four-phonon processes, after a fit of force constants to given forces (21 atoms, 350 three-phonon q-points): 6.7 min on 16 vCPUs (AMD EPYC).", "Together these used 175 vCPU-hours."]}}